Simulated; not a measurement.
{"material": "amorphous Si₄₁N₃₀B₂₉ at 2.800 g/cm³", "nominal_atomic_percent": {"B": 29.0, "N": 30.0, "Si": 41.0}, "how_its_cells_were_made": "Learned potentials (NEPs) cooled 6 melts of about 100 atoms (starting temperature 3200 to 3600 K) at 6.9 to 31 K/ps, at the stated density. Of several coolings of each, the amorphous one of lowest energy was annealed by the learned potential PET-MAD. The amorphous ones were 6 from NEP89. VASP, in r²SCAN+rVV10 without spin, then relaxed each glass's atoms at 0 K. Springs hindered gas molecules from forming while it was hot. The density is an input. So fast a quench leaves far more dangling bonds than a real film has, and the composition may really crystallise or unmix.", "cell": "Number 4 of 6. One cell's values scatter about the glass's.", "atoms_in_the_cell": {"B": 29, "N": 31, "Si": 42}, "structure": {"method": "A learned potential's quench, last relaxed in r²SCAN+rVV10 by our DFT code.", "cubic_cell_side_angstrom": 10.456, "positions_angstrom": {"B": [[0.61, 8.68, 4.96], [10.05, 2.54, 3.33], [2.98, 4.74, 3.74], [9.65, 8.67, 2.63], [3.96, 10.04, 4.45], [3.57, 3.22, 4.08], [7.77, 3.26, 3.83], [1.43, 7.28, 4.06], [10.21, 7.55, 3.87], [2.07, 5.86, 4.65], [9.68, 9.66, 8.73], [5.57, 8.27, 6.54], [3.81, 2.68, 5.8], [7.49, 6.65, 5.45], [6.3, 0.32, 2.17], [8.96, 1.75, 5.39], [4.26, 2.55, 2.57], [3.89, 4.33, 0.89], [8.92, 3.77, 1.58], [2.12, 5.76, 2.8], [7.01, 9.86, 4.44], [9.45, 8.95, 4.37], [7.44, 3.15, 9.98], [4.84, 2.07, 7.13], [5.66, 9.95, 6.93], [0.24, 1.0, 0.89], [2.51, 2.19, 0.58], [5.46, 5.73, 8.61], [5.51, 9.5, 5.15]], "N": [[7.65, 3.68, 0.86], [4.81, 3.54, 1.59], [8.24, 9.36, 5.07], [3.22, 1.54, 9.74], [10.11, 4.42, 1.04], [8.9, 3.28, 2.94], [1.52, 0.59, 6.13], [9.5, 8.85, 7.55], [7.99, 2.72, 5.14], [0.93, 1.98, 0.04], [3.11, 1.59, 1.88], [0.87, 2.86, 2.83], [6.53, 3.85, 3.52], [6.73, 6.74, 4.3], [7.28, 0.14, 3.21], [1.1, 10.32, 0.84], [4.53, 0.5, 7.34], [5.49, 7.74, 2.52], [6.68, 0.33, 0.8], [7.04, 7.52, 6.67], [7.03, 10.27, 7.44], [1.01, 2.56, 7.78], [6.36, 2.53, 7.39], [9.83, 1.27, 4.18], [9.17, 1.34, 6.76], [9.33, 0.99, 1.41], [0.31, 0.15, 8.67], [8.05, 1.89, 9.44], [2.5, 3.77, 0.73], [8.71, 9.66, 9.75], [2.75, 9.62, 9.1]], "Si": [[3.31, 0.75, 5.91], [4.27, 6.98, 7.48], [5.94, 3.77, 8.8], [0.96, 0.26, 4.52], [1.01, 9.02, 1.93], [5.27, 7.81, 4.25], [9.37, 6.11, 4.95], [0.53, 8.22, 6.85], [7.14, 3.77, 6.3], [9.83, 5.91, 0.09], [0.36, 1.1, 7.27], [2.26, 5.59, 6.85], [10.42, 6.0, 7.1], [8.97, 0.12, 2.88], [2.28, 4.51, 9.46], [1.64, 0.36, 9.74], [4.12, 0.14, 9.05], [7.2, 6.68, 8.32], [2.12, 3.32, 6.66], [8.58, 7.46, 1.4], [8.03, 9.04, 6.74], [4.57, 6.0, 10.37], [2.33, 8.15, 8.34], [4.51, 8.02, 1.14], [3.82, 2.92, 8.75], [4.05, 6.07, 5.14], [2.44, 8.95, 3.8], [4.46, 0.57, 2.77], [0.62, 4.56, 5.28], [1.17, 4.3, 1.89], [6.76, 6.57, 2.54], [5.69, 9.62, 10.38], [2.22, 1.95, 3.39], [6.32, 4.31, 1.87], [2.37, 7.27, 1.54], [0.38, 3.27, 9.25], [7.54, 8.34, 9.91], [5.27, 4.04, 4.82], [1.6, 6.63, 9.92], [8.23, 0.63, 0.14], [7.69, 1.38, 7.78], [8.9, 5.02, 8.52]]}}, "density": {"method": "It's an input.", "g_per_cm3": 2.8}, "pressure": {"method": "The static pressure at that density, in r²SCAN+rVV10 by our DFT code.", "known_error": "It was within 1.5 GPa of VASP's in 19 films. It depends on the quench, and isn't a prediction of a deposited film's stress.", "gpa": 4.7}, "thermal_conductivity": {"method": "Calculated by the harmonic theory of Allen and Feldman, in r²SCAN+rVV10 without spin, by our plane-wave PAW DFT code. That relaxed the cell's atoms again at its volume, to 0.003 eV/Å, and found its force constants by perturbation theory, at 500 eV and the k-point (¼, ¼, ¼). They were interpolated to 4×4×4 wavevectors. The long-ranged forces of the Born charges are left out in this cell, where the filled and empty levels at that k-point, which may be a defect's, lie within 0.5 eV, and the levels there are smeared by 0.05 eV. A mode's diffusivity sums its couplings to the others by the heat flux, and we gave that sum's delta function a Gaussian's standard deviation of 1.6 meV, which is four spacings of the lower half of the modes. The modes have Bose–Einstein statistics, and the structure is frozen at every temperature. Anharmonicity, the long free paths of sound waves, any electrons' heat and a film's interfaces are left out.", "known_error": "It failed its check, and can read far too low. For 17 films of silicon nitride, silicon and carbon at room temperature, it gave a median 0.7 of the measured value, and 0.4 to 1.0 for eight in ten. It told them apart no better than one constant does. Hydrogenated silicon came out at a third of the measured value, and a bulk diamond-like carbon at under a tenth. Three carbon films read 0.8 to 1.5 at room temperature, and 0.4 to 0.9 at 100 K.", "cautions": ["Some of these results are doubtful; see the notes after them."], "at_300_k_w_per_m_k": 0.998, "along_x_y_and_z_at_300_k_w_per_m_k": [1.12, 0.792, 1.08], "by_temperature_w_per_m_k": {"100 K": 0.437, "150 K": 0.657, "200 K": 0.813, "250 K": 0.922, "300 K": 0.998, "400 K": 1.09, "500 K": 1.14, "600 K": 1.18}, "notes_on_the_results": {"cautions": ["In this cell, halving or doubling the Gaussian changes the value at 100 K by 12%."]}}, "run_times": ["r²SCAN+rVV10 relaxation, perturbation theory and Allen–Feldman sums in our DFT code (102 atoms): 464 s on 16 vCPUs (AMD EPYC)."]}